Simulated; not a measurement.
{"formula": "Hf3Pt2Al4", "space_group": "C2/m", "property": "orbital make-up of the electronic states", "method": {"name": "r²SCAN, with Löwdin's projections of the states", "program": "our DFT code", "known_error": "In our tests on 61 crystals, our DFT code and VASP agreed within 0.05 eV on a centre and 1 point on a share nine times in ten, but another choice of orbitals often changes a share by 10 to 60% of itself, and typically moves a centre by 0.1 eV, or by 0.3 for an early metal's d and 0.7 for a metal's p."}, "notes": ["Our DFT code projects the states on free atoms' orbitals, made orthogonal by Löwdin's method, and our own script averages over energy, so counts and shares are approximate.", "A shell's centre is the mean energy of the middle 80% of its filled states, over all its element's atoms, and its marks are the means around their 10% and 90% points. Its count includes its share of the bonds, so a formally empty shell has one too.", "Energies are from the Fermi level, and states are counted down to −12 eV, or −17 for Hf 5d and Al 3p. A shell may have gaps between its marks, so its centre is a mean and needn't be a level. Weight in a distant band can pull a mark far out, and the centre too.", "Densities of states are of both spins, and are converged to about 5%, except beside narrow peaks and in dips. Those at the Fermi level are averaged over about 0.1 eV, so beside a steep edge they take in its tail.", "The rest of the states lies in shells that aren't named, such as most elements' outer s, or in no orbital, as between the atoms. Most metals' empty p shells aren't projected on, so their neighbours' counts and shares take in part of that weight.", "These states are calculated without spin–orbit coupling, which would split Hf 5d and Pt 5d."], "values": {"filled_shells": {"Hf 5d": {"electrons_per_atom": 3.1, "centre_eV": -2.6, "lower_mark_eV": -6.2, "upper_mark_eV": -0.4}, "Pt 5d": {"electrons_per_atom": 8.9, "centre_eV": -4.31, "lower_mark_eV": -5.7, "upper_mark_eV": -2.5}, "Al 3p": {"electrons_per_atom": 2.3, "centre_eV": -3.51, "lower_mark_eV": -7.2, "upper_mark_eV": -0.9}}, "states_at_the_fermi_level_per_eV_per_atom": 0.48, "mean_states_per_eV_per_atom_in_ranges_from_the_fermi_level": {"−1.5 to 0 eV": 0.52, "−0.3 to 0 eV": 0.42, "0 to 0.3 eV": 0.49, "0 to 1.5 eV": 0.47}, "shares_at_the_fermi_level_percent": {"Hf 5d": 60, "Al 3p": 18, "Pt 5d": 13, "the rest": 9}, "states_at_the_fermi_level_per_eV_per_atom_of_its_element": {"Hf 5d": 0.86, "Pt 5d": 0.28, "Al 3p": 0.19}}, "structure": {"cell": {"a": 9.695, "b": 4.405, "c": 8.398, "beta": 120.02}, "sites": [["Hf", "2a", 0, 0, 0], ["Hf", "4i", 0.3458, 0, 0.3196], ["Pt", "4i", 0.3884, 0, 0.7255], ["Al", "4i", 0.0952, 0, 0.4218], ["Al", "4i", 0.2935, 0, 0.9552]], "relaxed_in": "r²SCAN", "starting_structure": "a calculated one from the Alexandria database"}, "ground_state": {"method": "r²SCAN", "program": "our DFT code", "energy_above_hull_meV_per_atom": 94, "magnetic_order": "none"}, "notes_on_the_results": {"notes": ["Within 1.5 eV of the Fermi level the density of states, per eV and atom and averaged over about 0.1 eV, is highest (0.78) at the upper end of that range. Within 1.5 eV of the Fermi level it is lowest (0.28) at +0.95 eV."]}, "run_times": {"this_property": ["Our DFT code, r²SCAN single point with density of states (9 atoms, 9×9×9 k-mesh, 17×17×17 k-mesh for the density of states): 70 s on 16 vCPUs (AMD EPYC)."]}}